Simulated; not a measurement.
{"formula": "La2Pd6Ge", "space_group": "C2/m", "property": "electric field gradients and quadrupole couplings", "method": {"name": "r²SCAN", "program": "our DFT code", "known_error": "In our tests on 74 crystals, 83 quadrupole couplings of various elements lay typically 10% from the measured ones, and within 25% four times in five, though small ones can be far off."}, "notes": ["The gradients are for atoms at rest. Vzz is the tensor's principal value of largest size. A coupling is the size of eQVzz/h, for the isotope's tabulated quadrupole moment Q (Stone, IAEA, INDC(NDS)-0833, 2021). A site's number counts its element's sites in the structure's order."], "caution": "Some of these results are doubtful; see the notes after them.", "structure": {"cell": {"a": 9.948, "b": 5.709, "c": 6.214, "beta": 104.01}, "sites": [["La", "4i", 0.3628, 0, 0.1763], ["Pd", "4i", 0.1199, 0, 0.6915], ["Pd", "8j", 0.1374, 0.2554, 0.3124], ["Ge", "2a", 0, 0, 0]], "relaxed_in": "r²SCAN", "starting_structure": "a calculated one from the Alexandria database"}, "values": {"sites": {"La": {"Vzz_1e21_V_per_m2": 1.14, "asymmetry": 0.28, "Vzz_axis": "at 57° to its shortest bond (to Pd)", "isotope": "139La", "quadrupole_coupling_size_MHz": 5.68, "highest_NQR_line_MHz": 1.21}, "Pd1": {"Vzz_1e21_V_per_m2": 12.5, "asymmetry": 0.49, "isotope": "105Pd", "quadrupole_coupling_size_MHz": 199, "highest_NQR_line_MHz": 57.2}, "Pd2": {"Vzz_1e21_V_per_m2": 12.2, "asymmetry": 0.77, "isotope": "105Pd", "quadrupole_coupling_size_MHz": 194, "highest_NQR_line_MHz": 53.3}, "Ge": {"Vzz_1e21_V_per_m2": -6.61, "asymmetry": 0.46, "isotope": "73Ge", "quadrupole_coupling_size_MHz": 31.3, "highest_NQR_line_MHz": 5.13}}}, "ground_state": {"method": "r²SCAN", "program": "our DFT code", "energy_above_hull_meV_per_atom": 40, "magnetic_order": "none"}, "notes_on_the_results": {"notes": ["The gradient at Pd1 and Pd2 is what is left of large parts that cancel. In our repeats of gradients over 0.3 × 10²¹ V/m² that passed our other checks, our DFT code's and VASP's sizes differed by over a quarter at 3 of 36 sites of Pd and 12 of 55 of Pt.", "At Pd1, Pd2 and Ge, a coarser mesh of k-points may change the gradient by up to a quarter, or by 0.04 × 10²¹ V/m² where it is small.", "The remaining notes are on the crystal's structure and ground state.", "Another structure of this formula, one built by analogy with a form of La₂Pd₆Be, in space group R-3m, lies 37 meV per atom below the crystal."]}, "run_times": {"this_property": ["Our DFT code, r²SCAN single point with electric field gradients, 2 runs (9 atoms): 23 s (1,080 k-points) and 45 s (2,475 k-points) on 16 vCPUs (AMD EPYC)."]}}